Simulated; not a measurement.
{"formula": "MgCdTe2", "space_group": "Pmn2_1", "property": "point defect", "of": {"defect": "In on Cd's site"}, "method": {"name": "r²SCAN+rVV10 supercell at one k-point, searched from several starting structures in PBEsol, corrected for its size, and set against HSE06's band edges", "program": "VASP 6.6.1, with our DFT code for the band edges and the permittivity, and pydefect 0.10.1 for the correction"}, "notes": ["Charges from +1 to −1 were calculated, in a supercell of 48 atoms whose images lie 10.9 Å apart. There, at one mean-value k-point, away from Γ, VASP relaxed eleven defect structures with PBEsol, and then, with r²SCAN+rVV10, the best at each charge that the defect held. A relaxation stops, often at its first step in the second functional, once it is predicted to gain under 4 meV more in the first or 8 meV in the second, and that gain is counted. One that runs out of steps may have up to 50 meV left. The size correction (after Kumagai and Oba) uses a static permittivity of 8.4 to 8.8 by axis.", "The remaining notes are on the crystal's structure and ground state.", "The gap in r²SCAN+rVV10 is typically 20 to 30% too narrow, by our tests.", "With spin–orbit coupling a gap in r²SCAN+rVV10 is usually too narrow, so it needn't be nearer the real one than the gap without."], "caution": "Some of these results are doubtful; see the notes after them.", "structure": {"cell": {"a": 4.587, "b": 7.908, "c": 7.498}, "sites": [["Mg", "2a", 0, 0.0815, 0], ["Cd", "2a", 0, 0.4142, 0.4996], ["Te", "2a", 0, 0.0777, 0.372], ["Te", "2a", 0, 0.4134, 0.8768]], "relaxed_in": "r²SCAN+rVV10", "starting_structure": "a calculated one from the Alexandria database"}, "values": {"host_band_gap_eV": 2.35, "stable_charges": null, "transition_levels": [{"charges": "+1/0", "above_valence_band_eV": null, "below_conduction_band_eV": null}, {"charges": "0/-1", "above_valence_band_eV": null, "below_conduction_band_eV": null}], "formation_energy_with_fermi_level_at_valence_band_top_eV": {"+1": -0.96, "0": null, "-1": 2.82}, "formation_energy_with_fermi_level_in_mid_gap_eV": null, "growth_for_these_energies": {"favours_the_defect": "most", "chemical_potentials_from_elements_at_0_K_eV": {"In": -0.01, "Cd": -0.16}, "in_equilibrium_with": ["solid CdTe from the Materials Project", "solid InTe (structure by analogy)"]}, "unpaired_electrons": {"+1": 0, "0": 1, "-1": 0}}, "ground_state": {"method": "r²SCAN+rVV10", "program": "our DFT code", "energy_above_hull_meV_per_atom": 3, "magnetic_order": "none"}, "notes_on_the_results": {"notes": ["Aligned by the mean electrostatic potential, HSE06's valence-band top lies 0.25 eV below r²SCAN+rVV10's, and its conduction-band bottom 0.11 eV above r²SCAN+rVV10's, whose gap is 2.00 eV with the supercell's settings. These values leave out spin–orbit coupling, which narrows the ground state's gap by 0.22 eV. Unless it is said below, a deep level stays put while those edges move, so its depth changes by that edge's shift.", "The charges' crossing (+1/−1) lies 1.89 eV above the valence-band top.", "At a charge of +1, it has 4 Te at 2.83 Å, where Cd had 4 Te at 2.83 Å. At a charge of −1, it has 3 Te at 2.95 to 3.04 Å and 2 Mg at 3.18 Å, where Cd had 4 Te at 2.83 Å (of which 1 Te is now 4.75 Å away), and lies 2.2 Å off the site. At a charge of 0 the defect has the localised electron. 37% of its orbital is on one In, with 49% in all on four Te nearby. The In's 4 bonds to Te, of 2.83 Å, lengthen by 0.13 Å.", "These energies put the crystal 3 meV per atom above its competing phases of other formulas, which is within the functional's error, so it is taken as level with them, which narrows the chemical potentials' range or fixes them.", "The following capture's numbers are only for information, and aren't settled, since the energy of one of its two charges isn't. At a charge of 0 the defect can capture a hole from the valence-band top, which frees 1.65 eV. The atoms then move, by 4.1 amu^½ Å in mass-weighted distance, and give 0.40 eV to phonons, so the emission peaks at 1.25 eV. Of that relaxation, 0.07 eV is the correction for the cell's size, mostly for the ions' polarisation beyond it. The motion and its forces are only those within the cell. By the forces that set off that motion, the phonons' mean energy is 17 meV, and so the Huang–Rhys factor is 23. That makes the band 0.19 eV wide at half its height in the cold, and 0.34 eV at 300 K. The two states' parabolas cross 0.99 eV up, which is the classical barrier to capture without light. Any error in HSE06's gap passes into these energies.", "At a charge of 0 the electron is loosely trapped. In our tests such ones came out up to 1.1 eV deeper than in HSE06, so that charge's energy and levels aren't settled. That charge may be the lowest in mid-gap, so the energy there isn't settled.", "These numbers aren't settled, and are only for information. The charges that came out stable are +1, 0 and −1. With the Fermi level at the valence-band top, the formation energy came out at 0.69 eV at a charge of 0. A localised carrier's energy is from an orbital of the distorted cell without it, and moves with its band edge from r²SCAN to HSE06. Counted from the valence-band top, the runs put the level (+1/0) at 1.65 eV and the level (0/−1) at 2.13 eV. In mid-gap the formation energy came out at 0.22 eV.", "With the Fermi level less than 0.96 eV above the valence-band top its energy is below zero, so it would form until it had pushed the Fermi level back.", "At a charge of −1 it has moved so far that it is really an interstitial beside a vacancy. Only the nearest neighbours are listed, so longer bonds may be left out.", "Another form of this crystal is 1 meV per atom lower, so this one may be unstable to a distortion that this supercell can't hold."], "on_the_method": {"known_error": "Twenty donors' levels were 0.15 eV from measured ones on average, but the seven deeper than 0.1 eV were 0.4 off and the worst 1.4; formation energies were 0.5 eV off for Schottky and Frenkel pairs, nearly all in halides, and a like calculation of neutral oxygen vacancies was 0.8 eV off."}}, "run_times": {"this_property": ["Our DFT code, r²SCAN single point, 2 runs (8 atoms): 7 s (45 k-points) and 14 s (144 k-points) on 4 vCPUs (AMD EPYC).", "Our DFT code, r²SCAN single point with band energies, 2 runs (8 atoms, 45 k-points): 6 s (bands at 4 k-points) and 11 s (bands at 48 k-points) on 4 vCPUs (AMD EPYC).", "Our DFT code, HSE06 single point with band energies (8 atoms, 45 k-points, bands at 2 k-points): 65 s on 16 vCPUs (AMD EPYC).", "Our DFT code, r²SCAN single point with band energies (8 atoms, 72 k-points, bands at 4 k-points): 13 s on 4 vCPUs (AMD EPYC).", "Our DFT code, r²SCAN DFPT Γ-point phonons, permittivity and Born charges with their ground state (8 atoms, 54 k-points, further k-points of its own for the field's response): 58 s on 16 vCPUs (AMD EPYC).", "pydefect, finite-size charge corrections, 15 runs: 2 to 3 s each on 4 vCPUs (AMD EPYC), summing to 35 s.", "Its runs, timed or not, include those on the perfect crystal, and any on an element, but not those behind its hull of competing phases."]}}